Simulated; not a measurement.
{"formula": "C12H15NO8S", "space_group": "P2_1", "property": "effective masses", "method": {"name": "r²SCAN+rVV10 without spin–orbit coupling or phonons, as the bare bands' conductivity masses, averaged over each edge's carriers at 300 K", "program": "The DFT code and BoltzTraP2 26.3.1"}, "notes": ["A carrier's mass is the harmonic mean over directions.", "The distance to the next band is the least at one k-point, among the states within 0.1 eV of the edge.", "A density-of-states mass gives the effective density of states at 300 K, and can lie under the conductivity mass where a band isn't parabolic.", "Values are capped at 50 mₑ. A heavier mass is only rough, and the interpolation's noise can make it far too light.", "Coordinates of k are in the reciprocal axes of the conventional cell.", "The remaining notes are on the crystal's structure and ground state.", "In a crystal of molecules, the gap in r²SCAN+rVV10 was typically 35 to 45% narrower than by G₀W₀ in our tests."], "values": {"electron_mass_mₑ": "over 50", "electron_masses_by_direction_mₑ": {"along b": 22, "along c": "over 50", "normal to the bc plane": "over 50"}, "electron_density_of_states_mass_mₑ": 20, "effective_density_of_conduction_states_at_300_K_per_cm3": 2.2e+21, "conduction_bottom_at": "zone-boundary point k = (0, 0.5, 0.5)", "distance_to_the_next_conduction_band_eV": 0.0, "hole_mass_mₑ": 24, "hole_masses_by_direction_mₑ": {"at 14° from [10−1]": 12, "along b": 37, "at 17° from [101]": "over 50"}, "hole_density_of_states_mass_mₑ": 14, "effective_density_of_valence_states_at_300_K_per_cm3": 1.2e+21, "valence_top_at": "Γ", "distance_to_the_next_valence_band_eV": 0.0}, "structure": {"cell": {"a": 10.225, "b": 6.283, "c": 10.751, "beta": 97.76}, "sites": [["C", "2a", 0.0162, 0.0146, 0.1233], ["C", "2a", 0.0188, 0.2381, 0.1738], ["C", "2a", 0.1155, 0.4661, 0.5612], ["C", "2a", 0.1559, 0.2425, 0.8681], ["C", "2a", 0.1973, 0.6165, 0.854], ["C", "2a", 0.2038, 0.2784, 0.7419], ["C", "2a", 0.2398, 0.5881, 0.6175], ["C", "2a", 0.2679, 0.5, 0.7508], ["C", "2a", 0.2755, 0.6042, 0.3347], ["C", "2a", 0.2819, 0.4305, 0.4334], ["C", "2a", 0.3071, 0.6926, 0.9567], ["C", "2a", 0.3573, 0.235, 0.4037], ["H", "2a", 0.0255, 0.5593, 0.538], ["H", "2a", 0.0516, 0.3519, 0.1075], ["H", "2a", 0.0833, 0.2461, 0.2631], ["H", "2a", 0.0717, 0.1362, 0.8621], ["H", "2a", 0.2297, 0.7611, 0.6128], ["H", "2a", 0.2177, 0.739, 0.361], ["H", "2a", 0.2349, 0.1846, 0.9379], ["H", "2a", 0.2288, 0.5463, 0.2439], ["H", "2a", 0.2682, 0.1532, 0.7144], ["H", "2a", 0.2859, 0.8446, 0.9976], ["H", "2a", 0.3295, 0.572, 0.0295], ["H", "2a", 0.3152, 0.1671, 0.3136], ["H", "2a", 0.3541, 0.1162, 0.4773], ["H", "2a", 0.3752, 0.658, 0.3249], ["H", "2a", 0.4598, 0.2758, 0.3984], ["O", "2a", 0.0893, 0.3126, 0.6518], ["O", "2a", 0.1098, 0.904, 0.1063], ["O", "2a", 0.1136, 0.7829, 0.8051], ["O", "2a", 0.15, 0.369, 0.4527], ["O", "2a", 0.3405, 0.511, 0.5518], ["O", "2a", 0.4063, 0.493, 0.7959], ["O", "2a", 0.4335, 0.8876, 0.793], ["O", "2a", 0.4301, 0.1634, 0.0507], ["N", "2a", 0.1138, 0.4558, 0.8993], ["S", "2a", 0.4458, 0.7068, 0.8752]], "relaxed_in": "r²SCAN+rVV10", "starting_structure": "a measured one from the Crystallography Open Database"}, "ground_state": {"method": "r²SCAN+rVV10", "program": "dft", "energy_above_hull_meV_per_atom": 269, "magnetic_order": "none"}, "notes_on_the_results": {"notes": ["Electrons, whose edge lies at the zone-boundary point k = (0, 0.5, 0.5): 22.4 mₑ along b, 120 along c and 210 normal to the bc plane, with a harmonic mean of 52. Their density-of-states mass, with all bands and valleys, is 19.5 mₑ. Two bands meet at the edge, to within 5 meV.", "Holes, whose edge lies at Γ: 12.0 mₑ at 14° from [10−1], 37.1 along b and 79 at 17° from [101], with a harmonic mean of 24.4. Their density-of-states mass, with all bands and valleys, is 13.5 mₑ. At the edge's own wavevector, the next band lies 0.08 eV lower. Among the states within 0.1 eV of the edge, that vertical distance falls to zero."], "on_the_method": {"known_error": "We have no test on crystals of molecules or on bands as narrow as its electrons' and holes', whose masses depend strongly on the functional, and whose real carriers often hop as small polarons."}}, "run_times": {"this_property": ["r²SCAN+rVV10 single point with band energies, 5 runs (74 atoms, 18 k-points): from 33 s (bands at 28 k-points) to 3.9 min (bands at 320 k-points) on 16 vCPUs, summing to 7.9 min.", "BoltzTraP2, band interpolation and Boltzmann transport (74 atoms, 8 bands, 126 irreducible k-points): 4 s on 4 vCPUs (AMD EPYC).", "Together these used 2.1 vCPU-hours."]}}